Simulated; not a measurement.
{"formula": "Ti2V4C3S3", "space_group": "C2/c", "property": "electric field gradients and quadrupole couplings", "method": {"name": "r²SCAN", "program": "dft", "known_error": "In our tests on 74 crystals, none a known magnet or with a U, 83 quadrupole couplings lay typically 10% from the measured ones, but small ones can be far off, and in four salts with nearly degenerate d orbitals Fe's Mössbauer splittings were mostly 1.6 to 3 times too large."}, "notes": ["The gradients are for atoms at rest. Vzz is the tensor's principal value of largest size. A coupling is the size of eQVzz/h, for the isotope's tabulated quadrupole moment Q (Stone, IAEA, INDC(NDS)-0833, 2021). A site's number counts its element's sites in the structure's order.", "The gradients are those of the magnetic state, whose order, uneven filling of the orbitals or slight distortion can give a site a gradient or an asymmetry that the structure's symmetry forbids. Where it makes a site's atoms differ, the largest is given. An NQR line leaves out the hyperfine field of that order, which would split it."], "caution": "Some of these results are doubtful; see the notes after them.", "values": {"sites": {"Ti": {"Vzz_1e21_V_per_m2": -0.29, "asymmetry": 0.21, "isotope": "49Ti", "quadrupole_coupling_size_MHz": 1.73, "highest_NQR_line_MHz": 0.368}, "V1": {"Vzz_1e21_V_per_m2": 2.42, "asymmetry": 0.37, "Vzz_axis": "at 65° to its shortest bond (to C)", "isotope": "51V", "quadrupole_coupling_size_MHz": 3.04, "highest_NQR_line_MHz": 0.643}, "V2": {"Vzz_1e21_V_per_m2": 2.34, "asymmetry": 0.4, "Vzz_axis": "at 64° to its shortest bond (to C)", "isotope": "51V", "quadrupole_coupling_size_MHz": 2.95, "highest_NQR_line_MHz": 0.621}, "C1": {"Vzz_1e21_V_per_m2": 0.46, "asymmetry": 0.39}, "C2": {"Vzz_1e21_V_per_m2": 0.5, "asymmetry": 0.08}, "S1": {"Vzz_1e21_V_per_m2": 2.49, "asymmetry": 0.49, "isotope": "33S", "quadrupole_coupling_size_MHz": 4.19, "highest_NQR_line_MHz": 2.17}, "S2": {"Vzz_1e21_V_per_m2": 2.52, "asymmetry": 0.47, "isotope": "33S", "quadrupole_coupling_size_MHz": 4.23, "highest_NQR_line_MHz": 2.19}}}, "structure": {"cell": {"a": 9.486, "b": 5.481, "c": 11.255, "beta": 106.27}, "sites": [["Ti", "8f", 0.0503, 0.0833, 0.8991], ["V", "8f", 0.1145, 0.4185, 0.0922], ["V", "8f", 0.2183, 0.4159, 0.4077], ["C", "4c", 0.25, 0.25, 0], ["C", "8f", 0.0831, 0.2503, 0.5], ["S", "4e", 0, 0.5737, 0.25], ["S", "8f", 0.1715, 0.0886, 0.2497]], "relaxed_in": "r²SCAN", "starting_structure": "a calculated one from the Open Quantum Materials Database"}, "ground_state": {"method": "r²SCAN", "program": "dft", "energy_above_hull_meV_per_atom": 68, "magnetic_order": "antiferromagnetic", "kind_of_order_is_decided_in_this_method": false}, "notes_on_the_results": {"notes": ["By Löwdin's projections, V1's d orbitals hold 3.86 electrons, and dxy + dx²−y² − (dxz + dyz)/2 − dz² is +0.14, with z along the axis of Vzz; V2's d orbitals hold 3.86 electrons, and dxy + dx²−y² − (dxz + dyz)/2 − dz² is +0.14, with z along the axis of Vzz. These counts move charge from anions to cations, so they compare only between sites with like neighbours, and to about 0.03 electron. A positive imbalance makes Vzz more positive, but uneven p orbitals, which aren't counted, often outweigh it.", "At Ti, C1, C2, S1 and S2, a coarser mesh of k-points may change the gradient by up to a quarter, or by 0.04 × 10²¹ V/m² where it is small.", "The remaining notes are on the crystal's structure and ground state.", "The magnetic order is undecided, since the lowest states are too close to rank with confidence. Only some starts reach its moments, and DFT often gives such a metal moments that the real one lacks, so this one's may not be real."]}, "run_times": {"this_property": ["r²SCAN single point with electric field gradients, 2 runs (24 atoms, spin-polarised): 5.2 min (324 k-points) and 9.1 min (720 k-points) on 16 vCPUs (Intel Xeon).", "r²SCAN single point (24 atoms, 324 k-points, spin-polarised): 2.2 min on 16 vCPUs (AMD EPYC).", "Together these used 4.4 vCPU-hours."]}}